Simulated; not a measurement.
{"material": "amorphous SiO₂/largely crystalline HfO₂ with an oxide layer of 50% Ba and 50% Nd", "family": "dipole layers between amorphous silica and largely crystalline hafnia", "design": {"dopant": "Ba", "codopant": "Nd", "share": 50}, "added_cations_1e14_per_cm2": {"Ba": 3.63, "Nd": 3.63}, "method": "Learned potentials made this structure. NEP89 quenched the two films, and PET-MAD relaxed them, and then, with every mass set to 25 u, melted the middle of the stack at 5000 K, held it at 3200 K for 4.5 ps, cooled it to 1400 K in 9 ps and then to 100 K, and relaxed it. r²SCAN in our DFT code at 500 eV (PAW, Γ point, dipole correction) then relaxed it for up to 12 steps, towards 0.12 eV/Å. Atoms tagged 0 stayed where the potentials put them, and those tagged 2 moved as one body. The undoped stacks' and crystalline oxides' values were calculated beforehand in our DFT code, with the same PAW files. A threshold shift is the vacuum step of a blank, which is the same stack with a layer of HfO₂, less this stack's. The learned potential is poor for open 4f shells, so it melted La in place of Nd, and only the DFT relaxation tells the two apart. There Nd is trivalent, with its 4f electrons held in the core, so their levels are left out of the gap.", "check_against_measurements": "This method missed its check: for six elements, differences between mean shifts were 0.32 V off, where 0.25 was allowed and predicting no change gives 0.44. That supports a large change's direction, and not its size. The other quantities are unchecked. No measured shift was compared for Ba. No measured shift was compared for Nd.", "limits": "There is no silicon channel, gate metal or fixed charge, and the layer was put at the interface by hand. The potentials have no explicit long-range electrostatics. PET-MAD's energies favour large dipoles more than r²SCAN's do, so it probably exaggerates differences between layers. The slab's free faces can set its gap. The melt's height is fixed by an assumed volume for each oxide, which the added thickness mostly repeats.", "note": "This is one small glass. Its step scatters from glass to glass by 0.6 to 1.2 V, depending on the layer, so only the mean of many is a prediction. A state's shares are as our DFT code divides it among the atoms, and another division would give other shares.", "caution": "Some of these results are doubtful; see the notes after them.", "zero_of_the_shifts": "The blank only adds HfO₂ to HfO₂, which should shift nothing, yet its vacuum step lies 0.26 ± 0.05 V from that of the stack with no layer, for an unknown cause. So the zero of these shifts is unsure by about that much, and those from the blank were mostly more negative than the measured ones.", "threshold_shift_of_all_cells_V": {"mean": -1.04, "standard_error": 0.076, "cells": 128, "mean_from_the_stack_with_no_layer": -0.775}, "r2SCAN": {"vacuum_step_hafnia_less_silica_eV": -1.123, "slab_gap_eV": 4.154, "highest_filled_state_shares": {"Si": 0.0, "O": 0.91, "Hf": 0.01, "Nd": 0.06, "Ba": 0.02}, "lowest_empty_state_shares": {"Si": 0.06, "O": 0.6, "Hf": 0.15, "Nd": 0.07, "Ba": 0.12}, "threshold_shift_V": -0.672, "largest_force_left_eV_per_angstrom": 0.182, "dopants": {"Ba": {"effective_coordination_number": 5.24, "oxygen_bond_angstrom": 2.712, "share_of_its_oxygens_on_Si": 0.5, "share_of_its_oxygens_on_Hf": 0.5}, "Nd": {"effective_coordination_number": 5.69, "oxygen_bond_angstrom": 2.403, "share_of_its_oxygens_on_Si": 0.3, "share_of_its_oxygens_on_Hf": 0.75}}, "Si_O_Si_bridges": 43, "oxygens_on_one_Si": 10, "O_O_bonds": 0}, "structure_from_the_learned_potentials": {"cell_angstrom": [10.5, 10.5, 29.0], "elements": "Si O O Si O O Si O O O O O O O O O O O Si Si O Si O O O O Si Si O O Si O O Si Si O Si O Si Si O O O O Si Si O O O O O O O Si Si O O O Si Si Si O O Si O O O Si O O O Si O O O O Hf O O O O Hf O O O O Hf O O O O O O Hf O Hf O O Hf O O O O Hf Hf Hf Hf Hf O Hf Hf Hf Hf O Hf Hf Hf O Hf O O O O Hf O Hf O O O O O O O O O O Hf O O Hf O Hf O O O Nd O Ba Ba Nd Ba O O Nd O O O Ba Nd O O O", "tags": "001001101000110110010000100110111011001001111000011011011100100101110101111211211112112222121222212212221121211121221122111221112212122211222112111111111111111111", "positions_angstrom": [[9.808, 4.388, 5.904], [6.827, 3.411, 7.698], [2.626, 4.434, 13.11], [0.954, 9.727, 6.352], [6.502, 7.398, 5.356], [4.955, 7.038, 9.777], [2.956, 4.444, 8.998], [2.878, 5.903, 8.26], [8.682, 7.526, 9.69], [0.759, 0.532, 5.366], [5.803, 4.938, 5.908], [9.678, 7.114, 7.36], [7.416, 4.771, 12.607], [2.393, 9.979, 11.134], [9.866, 4.404, 7.519], [2.877, 8.282, 9.122], [9.587, 3.127, 9.918], [4.779, 7.23, 7.193], [6.358, 0.833, 6.34], [9.712, 1.61, 10.555], [8.28, 4.0, 5.51], [10.03, 7.358, 5.797], [0.396, 3.266, 5.412], [7.738, 0.859, 7.239], [6.268, 4.56, 10.131], [0.888, 8.255, 5.671], [6.811, 3.658, 6.102], [9.934, 6.876, 10.526], [3.107, 0.967, 9.109], [4.859, 0.7, 7.056], [10.454, 4.144, 8.992], [3.147, 7.544, 11.672], [5.026, 3.648, 12.286], [3.263, 0.778, 7.49], [5.852, 3.34, 9.031], [3.153, 4.615, 10.612], [3.914, 7.117, 8.536], [10.159, 9.804, 7.374], [6.063, 4.8, 11.71], [6.037, 6.415, 6.551], [4.265, 3.652, 8.517], [10.382, 1.357, 15.348], [5.366, 6.217, 12.173], [1.522, 3.714, 8.826], [4.863, 7.538, 11.338], [0.844, 1.93, 6.217], [7.196, 6.24, 7.71], [6.655, 10.052, 5.359], [10.175, 5.834, 5.23], [0.821, 1.376, 10.522], [10.475, 5.556, 9.811], [2.39, 1.992, 6.78], [0.667, 7.963, 10.699], [2.366, 1.012, 10.542], [7.415, 8.677, 5.753], [9.344, 6.578, 12.003], [5.953, 1.975, 9.794], [3.067, 2.084, 11.602], [9.21, 0.554, 7.886], [8.287, 7.394, 8.128], [0.557, 0.211, 16.274], [6.299, 2.237, 5.495], [8.869, 8.301, 5.109], [2.229, 8.451, 10.603], [10.222, 1.77, 7.416], [9.717, 4.483, 13.761], [9.071, 1.253, 11.965], [8.725, 5.608, 13.198], [7.6, 8.695, 7.395], [9.06, 0.545, 9.482], [2.43, 9.941, 7.02], [3.414, 3.687, 11.91], [8.165, 2.771, 18.105], [8.023, 0.038, 18.18], [6.325, 5.277, 20.213], [6.319, 8.892, 23.88], [6.376, 3.991, 18.468], [6.229, 3.745, 16.478], [2.821, 8.894, 23.882], [9.757, 2.535, 20.022], [9.835, 7.835, 19.958], [9.727, 9.237, 18.431], [1.357, 2.995, 18.774], [4.566, 6.489, 21.877], [4.824, 0.056, 18.07], [1.068, 5.48, 18.178], [4.564, 2.491, 23.454], [9.817, 6.453, 23.839], [1.068, 9.213, 22.068], [2.818, 3.639, 23.891], [6.368, 2.498, 19.877], [6.315, 1.198, 23.825], [2.778, 0.478, 20.142], [2.818, 10.328, 22.348], [1.06, 1.243, 21.869], [6.32, 10.329, 22.352], [4.564, 1.238, 21.868], [6.269, 7.799, 19.848], [9.819, 10.333, 22.355], [9.819, 8.896, 23.886], [9.834, 5.331, 20.193], [4.569, 9.211, 22.063], [8.068, 1.242, 21.872], [4.569, 7.745, 23.458], [0.934, 1.329, 19.761], [8.075, 1.413, 19.704], [1.065, 2.491, 23.459], [2.843, 4.232, 18.126], [6.312, 3.64, 23.881], [1.159, 6.808, 19.673], [8.102, 6.67, 19.741], [9.879, 4.026, 18.563], [8.07, 7.745, 23.459], [2.844, 3.55, 16.312], [6.316, 5.079, 22.358], [2.816, 5.08, 22.364], [4.574, 6.578, 19.785], [2.129, 0.006, 15.944], [1.068, 7.747, 23.464], [9.816, 1.2, 23.829], [3.661, 7.468, 14.936], [3.025, 7.782, 19.366], [4.265, 2.836, 18.6], [9.818, 5.083, 22.365], [8.071, 6.491, 21.876], [2.358, 6.671, 13.779], [9.822, 10.488, 20.173], [6.337, 10.49, 20.214], [8.068, 3.965, 22.071], [8.072, 9.214, 22.066], [2.844, 5.321, 20.2], [2.818, 6.452, 23.835], [4.637, 5.424, 18.123], [2.814, 1.198, 23.819], [1.067, 3.966, 22.077], [6.321, 6.449, 23.829], [6.427, 9.23, 18.434], [5.353, 8.126, 17.191], [4.563, 3.962, 22.066], [8.066, 2.493, 23.458], [9.815, 3.642, 23.891], [4.669, 1.22, 19.72], [0.851, 8.044, 17.949], [1.064, 6.494, 21.881], [8.068, 5.293, 18.272], [8.152, 2.631, 15.547], [9.998, 4.147, 16.533], [6.282, 0.851, 11.907], [9.618, 9.559, 13.437], [1.082, 3.469, 14.829], [4.57, 1.691, 15.942], [0.473, 0.464, 17.926], [5.54, 8.888, 11.722], [3.126, 8.641, 17.027], [0.839, 7.83, 13.94], [8.153, 7.981, 18.034], [1.54, 5.7, 15.274], [5.883, 6.261, 15.544], [10.21, 6.654, 16.057], [8.33, 6.626, 14.413], [10.052, 9.399, 16.18], [6.738, 1.328, 14.602]]}, "structure_after_r2SCAN": {"cell_angstrom": [10.5, 10.5, 29.0], "elements": "Si O O Si O O Si O O O O O O O O O O O Si Si O Si O O O O Si Si O O Si O O Si Si O Si O Si Si O O O O Si Si O O O O O O O Si Si O O O Si Si Si O O Si O O O Si O O O Si O O O O Hf O O O O Hf O O O O Hf O O O O O O Hf O Hf O O Hf O O O O Hf Hf Hf Hf Hf O Hf Hf Hf Hf O Hf Hf Hf O Hf O O O O Hf O Hf O O O O O O O O O O Hf O O Hf O Hf O O O Nd O Ba Ba Nd Ba O O Nd O O O Ba Nd O O O", "tags": "001001101000110110010000100110111011001001111000011011011100100101110101111211211112112222121222212212221121211121221122111221112212122211222112111111111111111111", "positions_angstrom": [[9.808, 4.388, 5.904], [6.827, 3.411, 7.698], [2.682, 4.288, 12.973], [0.954, 9.727, 6.352], [6.502, 7.398, 5.356], [4.97, 6.961, 9.753], [2.956, 4.439, 8.965], [2.878, 5.903, 8.26], [8.709, 7.539, 9.676], [0.759, 0.532, 5.366], [5.803, 4.938, 5.908], [9.678, 7.114, 7.36], [7.452, 4.542, 12.537], [2.436, 9.905, 11.145], [9.866, 4.404, 7.519], [2.896, 8.273, 9.13], [9.651, 3.12, 9.92], [4.779, 7.23, 7.193], [6.358, 0.833, 6.34], [9.76, 1.602, 10.55], [8.28, 4.0, 5.51], [10.03, 7.358, 5.797], [0.396, 3.266, 5.412], [7.738, 0.859, 7.239], [6.306, 4.493, 10.071], [0.888, 8.255, 5.671], [6.811, 3.658, 6.102], [9.959, 6.839, 10.488], [3.137, 0.914, 9.101], [4.859, 0.7, 7.056], [10.487, 4.132, 8.971], [3.19, 7.439, 11.636], [5.076, 3.476, 12.186], [3.263, 0.778, 7.49], [5.836, 3.301, 8.994], [3.186, 4.562, 10.569], [3.914, 7.117, 8.536], [10.159, 9.804, 7.374], [6.104, 4.646, 11.651], [6.037, 6.415, 6.551], [4.265, 3.652, 8.517], [10.62, 0.922, 14.946], [5.382, 6.042, 12.134], [1.542, 3.685, 8.774], [4.89, 7.391, 11.33], [0.844, 1.93, 6.217], [7.196, 6.24, 7.71], [6.655, 10.052, 5.359], [10.175, 5.834, 5.23], [0.839, 1.274, 10.416], [10.544, 5.558, 9.748], [2.39, 1.992, 6.78], [0.689, 7.913, 10.706], [2.376, 0.91, 10.516], [7.415, 8.677, 5.753], [9.273, 6.438, 11.887], [5.9, 1.91, 9.699], [3.05, 1.986, 11.569], [9.21, 0.554, 7.886], [8.287, 7.394, 8.128], [0.807, -0.263, 15.82], [6.299, 2.237, 5.495], [8.869, 8.301, 5.109], [2.254, 8.381, 10.624], [10.222, 1.77, 7.416], [9.851, 4.264, 13.506], [9.134, 1.302, 11.97], [8.798, 5.375, 13.057], [7.6, 8.695, 7.395], [9.024, 0.561, 9.486], [2.43, 9.941, 7.02], [3.476, 3.559, 11.797], [8.444, 2.16, 17.559], [8.276, -0.579, 17.728], [6.594, 4.679, 19.66], [6.603, 8.28, 23.351], [6.664, 3.391, 17.941], [6.511, 3.164, 15.921], [3.105, 8.282, 23.353], [10.02, 1.944, 19.525], [10.097, 7.24, 19.455], [9.985, 8.682, 17.964], [1.626, 2.397, 18.265], [4.85, 5.877, 21.349], [5.121, -0.582, 17.534], [1.294, 4.873, 17.746], [4.848, 1.879, 22.925], [10.101, 5.841, 23.31], [1.352, 8.602, 21.54], [3.102, 3.028, 23.363], [6.627, 1.896, 19.33], [6.599, 0.586, 23.296], [3.054, -0.144, 19.591], [3.102, 9.717, 21.82], [1.344, 0.631, 21.34], [6.604, 9.717, 21.823], [4.848, 0.626, 21.34], [6.641, 7.227, 19.541], [10.103, 9.721, 21.826], [10.103, 8.284, 23.358], [10.075, 4.719, 19.707], [4.853, 8.6, 21.534], [8.352, 0.63, 21.344], [4.853, 7.133, 22.93], [1.212, 0.761, 19.271], [8.346, 0.832, 19.181], [1.349, 1.879, 22.93], [3.105, 3.635, 17.626], [6.596, 3.028, 23.353], [1.436, 6.216, 19.202], [8.385, 6.058, 19.249], [10.163, 3.431, 18.089], [8.354, 7.133, 22.93], [3.115, 2.95, 15.796], [6.6, 4.468, 21.829], [3.1, 4.468, 21.836], [4.892, 6.048, 19.174], [2.371, -0.478, 15.502], [1.352, 7.135, 22.935], [10.1, 0.589, 23.301], [3.766, 7.238, 14.793], [3.232, 7.214, 19.015], [4.488, 2.177, 18.05], [10.102, 4.471, 21.836], [8.355, 5.879, 21.348], [2.426, 6.376, 13.682], [10.108, 9.904, 19.676], [6.596, 9.897, 19.702], [8.352, 3.353, 21.543], [8.356, 8.602, 21.538], [3.159, 4.72, 19.648], [3.102, 5.84, 23.306], [4.922, 4.722, 17.606], [3.098, 0.586, 23.291], [1.351, 3.355, 21.548], [6.605, 5.838, 23.301], [6.698, 8.59, 18.066], [5.377, 7.254, 17.299], [4.847, 3.35, 21.538], [8.35, 1.882, 22.93], [10.099, 3.03, 23.362], [4.925, 0.618, 19.187], [1.121, 7.487, 17.465], [1.348, 5.882, 21.352], [8.346, 4.698, 17.752], [8.425, 2.236, 15.024], [10.228, 3.605, 16.074], [6.558, 0.562, 11.564], [9.175, 9.178, 13.487], [1.275, 3.09, 14.497], [4.851, 1.068, 15.417], [0.756, -0.099, 17.48], [5.639, 8.692, 11.745], [3.3, 8.282, 16.821], [0.761, 7.294, 13.794], [8.395, 7.388, 17.538], [1.811, 5.277, 15.156], [5.889, 5.721, 15.227], [10.359, 6.148, 15.746], [8.376, 6.316, 14.313], [10.247, 8.956, 15.786], [7.226, 0.541, 14.252]]}, "notes_on_the_results": {"known_limit": "Where our DFT code holds a lanthanide's 4f shell in the core, it uses pslibrary's PAW files with an added f projector. That projector was set by agreement with VASP, so a repeat in VASP isn't wholly independent. "}, "run_times": ["melt and quench of 2 cells with the learned potential PET-MAD, 64 runs (162 atoms): 2,136 to 4,537 s each on 4 vCPUs (AMD EPYC, Intel Xeon).", "r²SCAN relaxation in our DFT code, 128 runs (162 atoms): 134 to 1,223 s each on 16 vCPUs (AMD EPYC, Intel Xeon).", "HSE06 single point in our DFT code, 4 runs (162 atoms): 414 to 756 s each on 16 vCPUs (AMD EPYC, Intel Xeon)."]}